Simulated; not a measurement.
{"formula": "BaMgBiI", "space_group": "R-3m", "property": "one free layer's structure and bands, and the energy to peel it off the crystal", "method": {"name": "r²SCAN+rVV10, with HSE06 for the gap that is marked so", "program": "dft", "known_error": "In our tests its exfoliation energies lay within the wide scatter of measurements for three crystals and 35% under the one measurement for a fourth, the gaps of 11 monolayers were on average a fifth narrower than tunnelling spectra give on a substrate (which itself narrows them), and the ionisation energies of three dichalcogenides were within 0.15 eV of the usual values on a substrate, so that with the narrow gaps their affinities came out 0.4 to 0.6 eV too large, while wide-gap BN's ionisation energy was 1.5 eV too small. Those tests were all without HSE06."}, "notes": ["The layer's other figures leave out spin–orbit coupling.", "The shortest contact between the crystal's layers is I–I.", "The layer was relaxed with about 14 Å of vacuum between its images, keeping its symmetry, and wasn't tested for distortions or unstable vibrations. Its cell is converged to about 0.3% by its stress, with any steps made between relaxations in fixed cells.", "The space group and the ground state are the bulk crystal's, as are the sizes of the errors in the later notes, though their warnings about the method hold for the layer too.", "The remaining notes are on the crystal's structure and ground state.", "Without spin–orbit coupling, the gap in r²SCAN+rVV10 of a compound of Pb, Bi or Po can be far wider than the real one, as it is in PbTe and Bi₂Te₃.", "With spin–orbit coupling a gap in r²SCAN+rVV10 is usually too narrow, so it needn't be nearer the real one than the gap without."], "caution": "Some of these results are doubtful; see the notes after them.", "values": {"exfoliation_energy_meV_per_Å2": 10.4, "exfoliation_energy_meV_per_atom": 27, "layer_band_gap_eV": 1.58, "layer_gap_is_direct": false, "layer_least_direct_gap_eV": 1.68, "layer_valence_top_at": "Γ", "layer_conduction_bottom_at": "M", "layer_band_gap_hse06_eV": 1.76, "layer_band_gap_with_spin_orbit_eV": 1.05, "layer_ionisation_energy_eV": 5.35, "layer_electron_affinity_eV": 3.77, "layer_magnetic_order": "none", "layer_thickness_between_outermost_nuclei_Å": 12.06, "layer_strain_when_freed_percent": -0.2, "layer_spacing_in_the_crystal_Å": 15.24, "shortest_contact_between_layers_Å": 4.29}, "structure": {"free_layer": {"layer_group_in_its_standard_setting": "p-3m1", "cell": {"a": 4.904, "b": 4.904, "gamma": 120.0}, "columns": ["element", "x", "y", "height_Å"], "atoms": [["Ba", 0.0, 0.0, -4.119], ["Ba", 0.0, 0.0, 4.119], ["Mg", 0.3333, 0.6667, -1.008], ["Mg", 0.6667, 0.3333, 1.008], ["Bi", 0.6667, 0.3333, -1.937], ["Bi", 0.3333, 0.6667, 1.937], ["I", 0.3333, 0.6667, -6.032], ["I", 0.6667, 0.3333, 6.032]], "relaxed_in": "r²SCAN+rVV10"}, "bulk_crystal": {"cell": {"a": 4.913, "c": 45.726}, "sites": [["Ba", "6c", 0, 0, 0.09], ["Mg", "6c", 0, 0, 0.3113], ["Bi", "6c", 0, 0, 0.3757], ["I", "6c", 0, 0, 0.2019]], "relaxed_in": "r²SCAN+rVV10", "starting_structure": "a calculated one from the Alexandria database"}}, "ground_state": {"method": "r²SCAN+rVV10", "program": "dft", "energy_above_hull_meV_per_atom": 46, "magnetic_order": "none"}, "notes_on_the_results": {"notes": ["Where the edges lie is less sure than the gap, since other valleys may come close.", "In HSE06, by the DFT code, at the same positions and without spin–orbit coupling, the layer's gap is 1.76 eV, direct or nearly so. The crystal's gap in HSE06 is 1.73 eV.", "In the DFT code's r²SCAN+rVV10, the layer's gap is 1.05 eV with spin–orbit coupling and 1.58 eV without."]}, "run_times": {"this_property": ["r²SCAN+rVV10 single point, 8 runs (8 atoms): from 4 s to 12 s (both of those: 50 k-points) on 4 vCPUs, summing to 67 s.", "r²SCAN+rVV10 relaxation in a fixed cell, 3 runs (8 atoms, 25 k-points, cell with vacuum): from 10 s to 34 s (both of those: 5 steps) on 4 vCPUs, summing to 61 s.", "r²SCAN+rVV10 single point with band energies, 4 runs (8 atoms, 25 k-points, cell with vacuum): from 8 s (bands at 16 k-points) to 43 s (bands at 27 k-points) on 4 vCPUs, summing to 98 s.", "HSE06 single point with band energies, 2 runs (8 atoms, bands at 2 k-points): 12 s (49 k-points) and 41 s (25 k-points, cell with vacuum) on 16 vCPUs.", "r²SCAN+rVV10+SOC single point with band energies, 2 runs (8 atoms, 16 k-points, cell with vacuum): 7 s (bands at 7 k-points) and 30 s (with a search for the band edges over many further k-points) on 16 vCPUs (Intel Xeon).", "Together these used 39 vCPU-minutes."]}}